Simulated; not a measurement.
{"formula": "C28H40B2N8Ni", "space_group": "P-1", "property": "spin–orbit splittings at the band edges", "method": {"name": "r²SCAN with spin–orbit coupling", "program": "dft", "known_error": "In our tests on 11 semiconductors with no atom heavier than tellurium, r²SCAN's split-off energies were typically 5% under the measured ones (in Carrier and Wei, arXiv:cond-mat/0403409), while its gaps are usually too narrow, and its spin splittings have had only one test against measurement (Sakano et al., arXiv:1205.3005)."}, "notes": ["The bands, and so the gap, were made self-consistent with spin–orbit coupling, with no atom moved.", "The crystal has an inversion, which with time reversal keeps every level twofold, so no band's spins are split.", "Coordinates of k are in the reciprocal axes of the conventional cell.", "The remaining notes are on the crystal's structure and ground state.", "In a crystal of molecules, the gap in r²SCAN+rVV10 was typically 35 to 45% narrower than by G₀W₀ in our tests."], "values": {"r²SCAN_gap_without_the_coupling_eV": 2.3, "r²SCAN_gap_with_the_coupling_eV": 2.28, "valence_top_at": "zone-boundary point k = (0, 0.5, −0.5)", "conduction_bottom_at": "Γ", "valence_spin_splitting_meV": 0, "valence_spin_splitting_coefficient_α_eV_Å": 0, "conduction_spin_splitting_meV": 0, "conduction_spin_splitting_coefficient_α_eV_Å": 0}, "structure": {"cell": {"a": 7.434, "b": 9.182, "c": 10.502, "alpha": 90.08, "beta": 80.67, "gamma": 66.17}, "sites": [["N", "2i", 0.1558, 0.8791, 0.8478], ["N", "2i", 0.1655, 0.1091, 0.998], ["N", "2i", 0.2347, 0.9436, 0.7505], ["N", "2i", 0.2468, 0.1518, 0.8873], ["H", "2i", 0.0276, 0.4063, 0.2684], ["H", "2i", 0.0764, 0.8502, 0.5445], ["H", "2i", 0.0692, 0.5758, 0.1052], ["H", "2i", 0.0894, 0.5022, 0.3859], ["H", "2i", 0.1071, 0.6622, 0.4903], ["H", "2i", 0.1288, 0.9335, 0.3338], ["H", "2i", 0.1458, 0.8035, 0.1342], ["H", "2i", 0.1975, 0.6449, 0.89], ["H", "2i", 0.2032, 0.1127, 0.1919], ["H", "2i", 0.2366, 0.2031, 0.4289], ["H", "2i", 0.251, 0.0236, 0.4917], ["H", "2i", 0.2647, 0.4124, 0.561], ["H", "2i", 0.2768, 0.5205, 0.182], ["H", "2i", 0.2931, 0.3905, 0.7224], ["H", "2i", 0.3084, 0.7371, 0.3283], ["H", "2i", 0.4293, 0.1287, 0.6118], ["H", "2i", 0.4506, 0.8508, 0.5809], ["H", "2i", 0.4634, 0.2455, 0.8396], ["H", "2i", 0.469, 0.5629, 0.6615], ["H", "2i", 0.4701, 0.2405, 0.0995], ["Ni", "1a", 0, 0, 0], ["B", "2i", 0.1717, 0.1299, 0.7599], ["C", "2i", 0.0117, 0.524, 0.3035], ["C", "2i", 0.0424, 0.7874, 0.4695], ["C", "2i", 0.0685, 0.7701, 0.2206], ["C", "2i", 0.1151, 0.5923, 0.1966], ["C", "2i", 0.1467, 0.809, 0.3369], ["C", "2i", 0.1854, 0.1527, 0.5148], ["C", "2i", 0.2114, 0.3705, 0.6514], ["C", "2i", 0.2399, 0.7198, 0.8235], ["C", "2i", 0.2458, 0.1397, 0.0947], ["C", "2i", 0.2649, 0.1903, 0.6323], ["C", "2i", 0.3702, 0.8251, 0.6663], ["C", "2i", 0.3778, 0.68, 0.7085], ["C", "2i", 0.3783, 0.2079, 0.915], ["C", "2i", 0.3814, 0.2036, 0.0465]], "relaxed_in": "r²SCAN+rVV10", "starting_structure": "a measured one from the Crystallography Open Database"}, "ground_state": {"method": "r²SCAN+rVV10", "program": "dft", "energy_above_hull_meV_per_atom": 179, "magnetic_order": "none"}, "notes_on_the_results": {"notes": ["Without the coupling, neither edge is a threefold level that lies clear of the other bands, so no split-off energy is given."]}, "run_times": {"this_property": ["r²SCAN single point, 2 runs (79 atoms): 23 s (18 k-points) and 32 s (60 k-points) on 16 vCPUs (Intel Xeon).", "r²SCAN single point with band energies, 2 runs (79 atoms, 18 k-points): 51 s (bands at 51 k-points) and 55 s (bands at 95 k-points) on 16 vCPUs (Intel Xeon).", "r²SCAN+SOC single point with band energies (79 atoms, 18 k-points, with a search for the band edges over many further k-points): 22 s on 16 vCPUs (AMD EPYC).", "Together these used 49 vCPU-minutes."]}}